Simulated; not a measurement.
{"reaction": "WO2Br2 + H2 → WO2HBr + HBr", "what": "Exchange of Br in dibromodioxotungsten with H2, in the gas", "about": "Each species is calculated as one uncharged molecule in vacuum, in its lowest form found, whatever its form in a real solid, liquid or vapour. Molecules are chosen to fill series, and some have never been made.", "series": ["Exchange of X in WO2X2 with H2, in the gas", "Exchange of Br in WO2Br2 with a co-reactant, in the gas"], "method": {"program": "The DFT code, in Gaussian basis sets, with all electrons and scalar relativity (X2C).", "structures": "Shapes, conformers and spins were searched with the learned potential OrbMol-v2. The lowest few of each spin were then relaxed in PBE0-D3(BJ), which also gave the harmonic vibrations. That used x2c-TZVPPall on C and H, and the energies' basis on other atoms.", "energies": "Single points on those structures, each with a search for lower electronic states, in x2c-TZVPPall (quadruple zeta from K on) with added diffuse functions, and with no counterpoise correction. Open shells are unrestricted, and so is a singlet where that lowers it. Each species has the spin that is lowest in ωB97M-V, which is the main method. ωB97M(2) is a double hybrid.", "CCSD(T)": "On restricted Hartree–Fock orbitals, in x2c-TZVPPall, plus MP2's change on going to x2c-QZVPPall with added diffuse functions. Hf to Hg instead have cc-pwCVTZ-PP and cc-pwCVQZ-PP, with core potentials. The valence is correlated, with any shells just under it, and the rest is frozen. It isn't extrapolated to a complete basis.", "thermal_terms": "An ideal gas at 1 bar, of rigid rotors with PBE0-D3(BJ)'s unscaled harmonic vibrations. The entropy of modes under about 100 cm⁻¹ is damped by Grimme's formula. Only one conformer counts, so entropies and free energies of floppy molecules are rough. All the methods share these terms, and the spin–orbit shift.", "charges_and_bond_orders": "Intrinsic charges and spin populations come from the DFT code's own form of intrinsic atomic orbitals, and bond orders are Wiberg–Mayer indices in similar orbitals.", "spin_orbit_coupling": "Its shift is that of self-consistent two-component PBE0, in a triple-zeta basis with spin–orbit core potentials on heavy atoms. A light degenerate radical has its first-order lowering instead, and a free F, Cl or Br atom has its hydride's shift plus that lowering (an atom's from the DFT code's built-in PBE atom)."}, "check_against_measurements": "This reaction counts as unchecked, as the check had too few cases like it. On 30 measured exchange enthalpies (nearly all the mean, per ligand, of replacing all of a centre's halides, methyls or hydrides with HF or water), ωB97M-V is off by a mean of 5 kJ/mol (11%), and passes the marks that were set beforehand.", "check_of_the_search": "Of 139 random reactions that were searched again, with 2.5 times the effort and other random starts, 0 of 263 species and 2 of 32 saddles came out over 4 kJ/mol lower. The largest fall in a barrier was 41 kJ/mol (13%). The reaction enthalpies moved by a mean of 0.1 kJ/mol (0.04%). That leaves out 1 whose repeat hadn't ended.", "products_less_reactants": {"enthalpy_at_298_K_kJ_per_mol": {"ωB97M-V": 113.0, "PBE0-D3(BJ)": 121.0, "r²SCAN-D4": 132.1, "ωB97M(2)": 125.8, "CCSD(T)": 123.3}, "agreement": "The 5 values agree on its sign. They span 19 kJ/mol, or 17% of ωB97M-V's.", "its_parts_kJ_per_mol": {"ωB97M-V electronic energy": 110.8, "spin–orbit shift": -0.2, "PBE0-D3(BJ) zero-point energy": 6.1, "heating to 298 K": -3.8}, "PBE0-D3(BJ)_entropy_at_298_K_J_per_mol_K": 36, "ωB97M-V_Gibbs_energy_at_1_bar_kJ_per_mol": {"298 K": 102, "500 K": 95, "700 K": 88}, "D3(BJ)_dispersion's_part_of_PBE0's_value_kJ_per_mol": 5.1}, "barrier": {"path": "One step, in the reactant's spin, in which one molecule of the co-reactant binds to the centre, and passes a hydrogen to the leaving ligand's donor atom. No other mechanism was searched, and one may be faster.", "search": "It's the lowest found in 16 tries with the learned potential OrbMol-v2, refined in PBE0-D3(BJ). It was followed downhill to both sides in PBE0-D3(BJ) too.", "check_against_measurements": "This kind of step is unchecked, as the check had no such case. A check on 9 measured activation energies (of β-hydride elimination from alkyls of B, Al and Ga, and of the decay of SiH4, Si2H6 and GeH4) missed its marks, as only 5 gave a saddle in PBE0. With ωB97M-V added for such saddles, 9 of the same cases give one, and ωB97M-V is off by a mean of 10 kJ/mol (6.3%), and most on Si2H6, whose saddle lies under its products. Its changes between like molecules are 83% off, and too few are clear for a verdict.", "from_the_separate_reactants_to_the_saddle_without_tunnelling": {"enthalpy_at_298_K_kJ_per_mol": {"ωB97M-V": 147.8, "PBE0-D3(BJ)": 136.5, "r²SCAN-D4": 142.9, "ωB97M(2)": 151.3, "CCSD(T)": 151.6}, "agreement": "The 5 values agree on its sign. They span 15 kJ/mol, or 10% of ωB97M-V's.", "its_parts_kJ_per_mol": {"ωB97M-V electronic energy": 147.2, "spin–orbit shift": 0.7, "PBE0-D3(BJ) zero-point energy": 7.1, "heating to 298 K": -7.2}, "PBE0-D3(BJ)_entropy_at_298_K_J_per_mol_K": -108, "ωB97M-V_Gibbs_energy_at_1_bar_kJ_per_mol": {"298 K": 180, "500 K": 203, "700 K": 227}, "D3(BJ)_dispersion's_part_of_PBE0's_value_kJ_per_mol": -4.8}, "saddle_in_PBE0-D3(BJ)": {"imaginary_wavenumber_cm⁻¹": 192, "breaking": [{"bond": "H–H", "length_Å": 1.235, "order": 0.2}, {"bond": "W–Br", "length_Å": 2.935, "order": 0.3}], "forming": [{"bond": "Br–H", "length_Å": 1.536, "order": 0.67}, {"bond": "W–H", "length_Å": 1.774, "order": 0.53}], "moving_hydrogen's_intrinsic_charge_e": 0.15, "centre's_intrinsic_charge_e": 1.54, "atoms_Å": "W 0.000 0.000 0.000; O 0.968 -0.539 -1.272; O 0.934 1.070 0.903; Br -2.278 -0.917 1.608; Br -1.768 1.254 -1.104; H 0.277 -1.473 0.949; H -0.852 -1.463 1.450"}}, "rates": {"method": "Transition-state theory for this one path, with no tunnelling or recrossing, for a free precursor molecule in 100 Pa of the co-reactant. It's capped where the step or its reverse would outrun the collisions of hard spheres 5 Å across. It's the forward rate alone, in the high-pressure limit, so a small molecule at a reactor's pressure can be far slower, and a surface far faster. The rates aren't checked against measurements, and an error of 10 kJ/mol changes one 8-fold at 300 °C. The methods share their entropies, whose error can be tenfold too, and isn't in the spread.", "200 °C": {"log10_of_the_rate_per_s": {"ωB97M-V": -12.1, "PBE0-D3(BJ)": -10.8, "r²SCAN-D4": -11.5, "ωB97M(2)": -12.5, "CCSD(T)": -12.5}, "spread_across_methods_in_powers_of_ten": 1.7, "in_ωB97M-V": {"set_by": "the saddle", "ΔH_kJ_per_mol": 145, "log10_of_the_prefactor_of_exp(−ΔH/RT)_per_s": 4.0}}, "300 °C": {"log10_of_the_rate_per_s": {"ωB97M-V": -9.2, "PBE0-D3(BJ)": -8.2, "r²SCAN-D4": -8.8, "ωB97M(2)": -9.6, "CCSD(T)": -9.6}, "spread_across_methods_in_powers_of_ten": 1.4, "in_ωB97M-V": {"set_by": "the saddle", "ΔH_kJ_per_mol": 144, "log10_of_the_prefactor_of_exp(−ΔH/RT)_per_s": 3.9}}, "400 °C": {"log10_of_the_rate_per_s": {"ωB97M-V": -7.2, "PBE0-D3(BJ)": -6.4, "r²SCAN-D4": -6.9, "ωB97M(2)": -7.5, "CCSD(T)": -7.5}, "spread_across_methods_in_powers_of_ten": 1.2, "in_ωB97M-V": {"set_by": "the saddle", "ΔH_kJ_per_mol": 144, "log10_of_the_prefactor_of_exp(−ΔH/RT)_per_s": 3.9}}}, "species": [{"species": "WO2Br2", "name": "dibromodioxotungsten", "formula": "Br2O2W", "spin": "singlet", "starts_relaxed": {"by the learned potential": 16, "by DFT, until clearly higher": 3}, "in_PBE0-D3(BJ)": {"bonds_to_the_centre": [{"ligand": "O", "count": 2, "distances_Å": {"W–O": 1.686}, "bond_order": 1.85, "relaxed_force_constant_N_per_m": 932, "ligand's_intrinsic_charge_e": -0.52}, {"ligand": "Br", "count": 2, "distances_Å": {"W–Br": 2.392}, "bond_order": 0.93, "relaxed_force_constant_N_per_m": 258, "ligand's_intrinsic_charge_e": -0.27}], "angles_degrees": {"Br–W–Br": [113], "Br–W–O": [109], "O–W–O": [107]}, "centre's_charge_e": {"intrinsic": 1.58, "Bader": 2.58}, "dipole_moment_D": 2.22, "highest_filled_level_eV": -9.36, "orbital_gap_eV": 5.98, "zero_point_energy_kJ_per_mol": 22.0, "entropy_at_298_K_J_per_mol_K": 365, "strongest_harmonic_infrared_bands_[cm⁻¹,km/mol]": [[262, 6], [315, 60], [371, 6], [1023, 151], [1070, 102]], "atoms_Å": "W 0.000 0.000 0.000; O 1.250 -0.894 -0.693; O 0.546 1.590 0.128; Br -0.452 -0.852 2.189; Br -1.901 -0.059 -1.450"}}, {"species": "H2", "name": "hydrogen", "formula": "H2", "smiles": "[H][H]", "spin": "singlet"}, {"species": "WO2HBr", "name": "bromohydridodioxotungsten", "formula": "HBrO2W", "spin": "singlet", "starts_relaxed": {"by the learned potential": 16, "by DFT, until clearly higher": 3}, "in_PBE0-D3(BJ)": {"bonds_to_the_centre": [{"ligand": "O", "count": 2, "distances_Å": {"W–O": 1.686}, "bond_order": 1.88, "relaxed_force_constant_N_per_m": 936, "ligand's_intrinsic_charge_e": -0.53}, {"ligand": "H", "count": 1, "distances_Å": {"W–H": 1.709}, "bond_order": 0.8, "relaxed_force_constant_N_per_m": 243, "ligand's_intrinsic_charge_e": -0.21}, {"ligand": "Br", "count": 1, "distances_Å": {"W–Br": 2.396}, "bond_order": 0.92, "relaxed_force_constant_N_per_m": 253, "ligand's_intrinsic_charge_e": -0.3}], "angles_degrees": {"Br–W–H": [113], "Br–W–O": [114], "H–W–O": [103], "O–W–O": [108]}, "centre's_charge_e": {"intrinsic": 1.57, "Bader": 2.53}, "dipole_moment_D": 2.37, "highest_filled_level_eV": -9.49, "orbital_gap_eV": 6.04, "zero_point_energy_kJ_per_mol": 38.5, "entropy_at_298_K_J_per_mol_K": 333, "strongest_harmonic_infrared_bands_[cm⁻¹,km/mol]": [[161, 13], [265, 18], [1029, 170], [1078, 92], [2048, 62]], "atoms_Å": "W 0.000 0.000 0.000; O 1.283 -0.941 -0.557; O 0.568 1.564 0.273; H -0.250 -0.595 1.582; Br -1.974 -0.116 -1.353"}}, {"species": "HBr", "name": "hydrogen bromide", "formula": "HBr", "smiles": "Br", "spin": "singlet"}], "run_times": ["search over shapes, conformers and spins, with the learned potential OrbMol-v2, 4 runs (2 to 5 atoms): 10 to 17 s each on 4 vCPUs (AMD EPYC).", "PBE0-D3(BJ) relaxations and vibrations, in the DFT code, 4 runs (2 to 5 atoms): 3 to 530 s each on 4 vCPUs (AMD EPYC).", "single points in four functionals, with PBE0's charges and bond orders, in the DFT code, 4 runs (2 to 5 atoms): 10 to 110 s each on 4 vCPUs (AMD EPYC).", "PBE0 single points without and with spin–orbit coupling, in the DFT code, 5 runs (2 to 7 atoms): 3 to 13 s each on 4 vCPUs (AMD EPYC).", "CCSD(T) in a triple-zeta basis, and MP2 in a quadruple-zeta one, in the DFT code, 3 runs (5 to 7 atoms): 22 to 70 s each on 16 vCPUs (AMD EPYC).", "CCSD(T) in a triple-zeta basis, and MP2 in a quadruple-zeta one, in the DFT code, 2 runs (2 atoms): 3 s each on 4 vCPUs (AMD EPYC).", "search for the saddle point, with the learned potential OrbMol-v2 (7 atoms): 74 s on 4 vCPUs (AMD EPYC).", "PBE0-D3(BJ) saddle search and vibrations, in the DFT code (7 atoms): 674 s on 8 vCPUs (AMD EPYC).", "single points in four functionals, with PBE0's charges and bond orders, in the DFT code (7 atoms): 96 s on 8 vCPUs (AMD EPYC)."]}